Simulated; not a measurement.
{"formula": "PbPtO2", "space_group": "Imma", "property": "band gap under pressure", "method": {"name": "r²SCAN, from cells of slightly less and more volume with the shape and atoms relaxed, at 0 K", "program": "dft", "known_error": "In our tests of r²SCAN on nine mostly stiff crystals without moments, the gap's dE/d ln V was on average 1.0 eV from the measured one and its dE/dP 7 meV per GPa, though a soft crystal's error per GPa can be many times that."}, "notes": ["The remaining notes are on the crystal's structure and ground state.", "The ground state's two gaps alone don't show whether spin–orbit coupling has inverted the bands.", "With spin–orbit coupling a gap in r²SCAN is usually too narrow, unless the bands are inverted, so it needn't be nearer the real one than the gap without."], "caution": "Some of these results are doubtful; see the notes after them.", "values": {"gap_slope_with_pressure_meV_per_GPa": null, "gap_slope_with_log_volume_eV": null, "least_direct_gap_slope_with_log_volume_eV": 9.36, "hydrostatic_bulk_modulus_GPa": 97.4}, "structure": {"cell": {"a": 5.424, "b": 9.566, "c": 4.753}, "sites": [["Pb", "4e", 0, 0.25, 0.4733], ["Pt", "4a", 0, 0, 0], ["O", "8g", 0.25, 0.5995, 0.25]], "relaxed_in": "r²SCAN", "starting_structure": "a calculated one from the Alexandria database"}, "ground_state": {"method": "r²SCAN", "program": "dft", "energy_above_hull_meV_per_atom": 10, "band_gap_eV": 0.39, "band_gap_with_spin_orbit_eV": 0.27, "magnetic_order": "none"}, "notes_on_the_results": {"notes": ["With 1% less and more volume (steps of 0.01 in ln V), and the shape and atoms relaxed, the pressure changes by +1.00 and −0.95 GPa, which is a bulk modulus of 97.4 GPa. Each 1% of volume changes a by 0.07%, b by 0.17% and c by 0.76%.", "The r²SCAN gap changes by −93 meV when squeezed and by +53 meV when stretched. Those make no single slope, as the bottom of the conduction bands moves to another k-point when stretched. The squeezed side alone gives a dE/d ln V of 9.33 eV and the stretched side 5.27, and neither counts as a result.", "The least direct gap changes by −93 meV when squeezed and by +94 meV when stretched, so its dE/d ln V is 9.36 eV and its dE/dP is −96.1 meV per GPa.", "Spin–orbit coupling may invert the bands, and these values, which leave it out, could then be far off.", "The remaining notes are on the crystal's structure and ground state.", "In r²SCAN, a gap as narrow as this crystal's is often half the real one, or less."]}, "run_times": {"this_property": ["r²SCAN relaxation in a fixed cell, 6 runs (8 atoms, 300 k-points): from 3 s (2 steps) to 16 s (4 steps) on 16 vCPUs, summing to 52 s.", "r²SCAN single point with band energies, 3 runs (8 atoms, 200 k-points, bands at 45 k-points): 14 to 15 s each on 4 vCPUs (Intel Xeon), summing to 43 s.", "Together these used 17 vCPU-minutes."]}}